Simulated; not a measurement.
{"material": "amorphous Si₀.₉Ba₀.₁O₁.₃₈N₀.₃₅ on GaN", "family": "amorphous insulators on GaN and silicon carbide", "design": {"channel": "GaN", "host": "Si", "guest": "Ba", "share": 0.1, "nitrogen": 0.2}, "what": "one periodic stack of amorphous Si₀.₉Ba₀.₁O₁.₃₈N₀.₃₅ and GaN(0001), with two interfaces", "formula": "Ba5Ga120H18N138O71Si42", "method": "Quenched from the melt with the learned potential PET-MAD, and partly relaxed in r²SCAN with the channel's inner planes held. The barriers use this stack's line-up, HSE06 edges for the channel, and dielectric-dependent PBE0 edges for the vibrating glass. The channel is two mirrored halves, whose backs are capped with hydrogen and face each other across a gap.", "check_against_measurements": {"summary": "Barriers for holes were compared with 18 photoemission values from three groups, mostly of simple oxides on GaN. A change of insulator within one group's values was 0.63 eV off, against 1.03 eV for predicting no change, but among the metal oxides alone it was hardly better than predicting no change. Barriers for electrons failed the same check (1.6 eV off, no better than no change), and oxynitrides, the interface's own dipole and the other properties are unchecked.", "properties": {"barrier for holes": {"bar": "missed, with an error in a change of 0.63 eV, where 0.5 was allowed and predicting no change gives 1.03", "least_change_taken_as_resolved": "0.65 eV"}}, "failed": {"barrier for electrons": "an error in a change of 1.63 eV, against a bar of 0.50 and 1.60 for predicting no change"}}, "known_limit": "Against 12 measured cases on GaN and SiC, ten of this method's conduction edges were within about 0.8 eV, as often high as low. MgO's was about 3 eV too low, and that of an oxide of Al and Ti 1.5 eV too high. So a change in the barrier for electrons between insulators was no better than predicting none.", "caveats": ["By our own rule, a cell is partly crystallised if its cations' strongest Bragg peak is over half a perfect crystal's. Glassy ones have 0.15 to 0.4 of it, and some lie between.", "The hybrid's gaps of these glasses can miss those of real films by about 2 eV either way. Silica's is 9.9 eV against a measured 8.9 (Afanas'ev and Stesmans, 2000), and MgO's barriers on GaN are 2.3 eV for holes and 0.1 for electrons, against a measured 1.2 and 2.8 (Supardan and colleagues, 2019)."], "against_photoemission": "This very pair wasn't compared. In the check's SiO₂ on GaN, the barrier for holes is within 0.1 eV of the median of 2 series of measurements (whose values span 1.2 eV). Nitrogen moves the valence edge, and this design may miss by another amount.", "quench_ps": 13.8, "partly_crystallised": false, "strongest_bragg_peak_of_the_cations": 0.171, "barriers_ev": {"electrons": 2.344, "holes": 1.619}, "r2scan_gap_at_one_k_point_ev": 1.269, "largest_force_left_ev_angstrom": 0.031, "structure_from_learned_potential": {"lattice_angstrom": [[9.567, 5.524, 0.0], [-9.567, 5.524, 0.0], [0.0, 0.0, 49.984]], "sites_fractional": [["Ga", 0.0184, 0.5146, 0.5629], ["Ga", 0.1715, 0.8438, 0.5606], ["Ga", 0.9985, 0.9982, 0.5604], ["Ga", 0.1474, 0.3152, 0.5645], ["Ga", 0.3378, 0.6652, 0.5599], ["Ga", 0.3439, 0.1821, 0.5649], ["Ga", 0.5008, 0.5046, 0.5592], ["Ga", 0.6762, 0.8478, 0.5622], ["Ga", 0.5031, 0.005, 0.5597], ["Ga", 0.6742, 0.3348, 0.5587], ["Ga", 0.8323, 0.6672, 0.5588], ["Ga", 0.8529, 0.1753, 0.5688], ["N", 0.1785, 0.6799, 0.5483], ["N", 0.3386, 0.0116, 0.5494], ["N", 0.1731, 0.1653, 0.5494], ["N", 0.3244, 0.4924, 0.5499], ["N", 0.5007, 0.8348, 0.5493], ["N", 0.5052, 0.3398, 0.5475], ["N", 0.6691, 0.6762, 0.5482], ["N", 0.8374, 0.009, 0.5483], ["N", 0.6723, 0.1659, 0.5484], ["N", 0.8442, 0.5052, 0.5489], ["N", 0.0016, 0.8315, 0.5471], ["N", 0.0009, 0.3448, 0.5491], ["Ga", 0.1672, 0.6678, 0.5092], ["Ga", 0.3341, 0.0027, 0.5099], ["Ga", 0.1684, 0.167, 0.5103], ["Ga", 0.3304, 0.4973, 0.5099], ["Ga", 0.5005, 0.8338, 0.5094], ["Ga", 0.4996, 0.3326, 0.5091], ["Ga", 0.6673, 0.6688, 0.5092], ["Ga", 0.8338, 0.0028, 0.51], ["Ga", 0.669, 0.1663, 0.5099], ["Ga", 0.8357, 0.5004, 0.5095], ["Ga", 0.0005, 0.8338, 0.5088], ["Ga", 0.9986, 0.3336, 0.5106], ["N", 0.0, 0.5, 0.4966], ["N", 0.1667, 0.8333, 0.4966], ["N", 0.0, 0.0, 0.4966], ["N", 0.1667, 0.3333, 0.4966], ["N", 0.3333, 0.6667, 0.4966], ["N", 0.3333, 0.1667, 0.4966], ["N", 0.5, 0.5, 0.4966], ["N", 0.6667, 0.8333, 0.4966], ["N", 0.5, 0.0, 0.4966], ["N", 0.6667, 0.3333, 0.4966], ["N", 0.8333, 0.6667, 0.4966], ["N", 0.8333, 0.1667, 0.4966], ["Ga", 0.0, 0.5, 0.4574], ["Ga", 0.1667, 0.8333, 0.4574], ["Ga", 0.0, 0.0, 0.4574], ["Ga", 0.1667, 0.3333, 0.4574], ["Ga", 0.3333, 0.6667, 0.4574], ["Ga", 0.3333, 0.1667, 0.4574], ["Ga", 0.5, 0.5, 0.4574], ["Ga", 0.6667, 0.8333, 0.4574], ["Ga", 0.5, 0.0, 0.4574], ["Ga", 0.6667, 0.3333, 0.4574], ["Ga", 0.8333, 0.6667, 0.4574], ["Ga", 0.8333, 0.1667, 0.4574], ["N", 0.1667, 0.6667, 0.4446], ["N", 0.3333, 1.0, 0.4446], ["N", 0.1667, 0.1667, 0.4446], ["N", 0.3333, 0.5, 0.4446], ["N", 0.5, 0.8333, 0.4446], ["N", 0.5, 0.3333, 0.4446], ["N", 0.6667, 0.6667, 0.4446], ["N", 0.8333, 1.0, 0.4446], ["N", 0.6667, 0.1667, 0.4446], ["N", 0.8333, 0.5, 0.4446], ["N", 0.0, 0.8333, 0.4446], ["N", 1.0, 0.3333, 0.4446], ["Ga", 0.1667, 0.6667, 0.4054], ["Ga", 0.3333, 1.0, 0.4054], ["Ga", 0.1667, 0.1667, 0.4054], ["Ga", 0.3333, 0.5, 0.4054], ["Ga", 0.5, 0.8333, 0.4054], ["Ga", 0.5, 0.3333, 0.4054], ["Ga", 0.6667, 0.6667, 0.4054], ["Ga", 0.8333, 1.0, 0.4054], ["Ga", 0.6667, 0.1667, 0.4054], ["Ga", 0.8333, 0.5, 0.4054], ["Ga", 0.0, 0.8333, 0.4054], ["Ga", 1.0, 0.3333, 0.4054], ["N", 0.0, 0.5, 0.3926], ["N", 0.1667, 0.8333, 0.3926], ["N", 0.0, 0.0, 0.3926], ["N", 0.1667, 0.3333, 0.3926], ["N", 0.3333, 0.6667, 0.3926], ["N", 0.3333, 0.1667, 0.3926], ["N", 0.5, 0.5, 0.3926], ["N", 0.6667, 0.8333, 0.3926], ["N", 0.5, 0.0, 0.3926], ["N", 0.6667, 0.3333, 0.3926], ["N", 0.8333, 0.6667, 0.3926], ["N", 0.8333, 0.1667, 0.3926], ["Ga", 0.0, 0.5, 0.3535], ["Ga", 0.1667, 0.8333, 0.3535], ["Ga", 0.0, 0.0, 0.3535], ["Ga", 0.1667, 0.3333, 0.3535], ["Ga", 0.3333, 0.6667, 0.3535], ["Ga", 0.3333, 0.1667, 0.3535], ["Ga", 0.5, 0.5, 0.3535], ["Ga", 0.6667, 0.8333, 0.3535], ["Ga", 0.5, 0.0, 0.3535], ["Ga", 0.6667, 0.3333, 0.3535], ["Ga", 0.8333, 0.6667, 0.3535], ["Ga", 0.8333, 0.1667, 0.3535], ["N", 0.1667, 0.6667, 0.3407], ["N", 0.3333, 1.0, 0.3407], ["N", 0.1667, 0.1667, 0.3407], ["N", 0.3333, 0.5, 0.3407], ["N", 0.5, 0.8333, 0.3407], ["N", 0.5, 0.3333, 0.3407], ["N", 0.6667, 0.6667, 0.3407], ["N", 0.8333, 1.0, 0.3407], ["N", 0.6667, 0.1667, 0.3407], ["N", 0.8333, 0.5, 0.3407], ["N", 0.0, 0.8333, 0.3407], ["N", 1.0, 0.3333, 0.3407], ["H", 0.3333, 1.0, 0.3203], ["H", 0.1667, 0.1667, 0.3203], ["H", 0.3333, 0.5, 0.3203], ["H", 0.5, 0.8333, 0.3203], ["H", 0.6667, 0.6667, 0.3203], ["H", 0.6667, 0.1667, 0.3203], ["H", 0.8333, 0.5, 0.3203], ["H", 0.0, 0.8333, 0.3203], ["H", 1.0, 0.3333, 0.3203], ["Ga", 0.9975, 0.4926, 0.0024], ["Ga", 0.1619, 0.8251, 0.0038], ["Ga", 0.9948, 0.9926, 0.0], ["Ga", 0.1631, 0.3227, 0.9993], ["Ga", 0.3318, 0.6626, 0.0068], ["Ga", 0.3267, 0.1579, 0.0002], ["Ga", 0.501, 0.5108, 0.9948], ["Ga", 0.6697, 0.8391, 0.0031], ["Ga", 0.4982, 0.9939, 0.9971], ["Ga", 0.6647, 0.3288, 0.9979], ["Ga", 0.8364, 0.6648, 0.0005], ["Ga", 0.8324, 0.1638, 0.9983], ["N", 0.1644, 0.659, 0.0152], ["N", 0.333, 0.9967, 0.0133], ["N", 0.1624, 0.1574, 0.0134], ["N", 0.3315, 0.4938, 0.0118], ["N", 0.4957, 0.8307, 0.0142], ["N", 0.4964, 0.3355, 0.0086], ["N", 0.6696, 0.6668, 0.0119], ["N", 0.8367, 0.0046, 0.014], ["N", 0.6623, 0.1607, 0.0117], ["N", 0.8279, 0.496, 0.0135], ["N", 0.9966, 0.8291, 0.0144], ["N", 0.0013, 0.3277, 0.0132], ["Ga", 0.1654, 0.6655, 0.0538], ["Ga", 0.3347, 0.0005, 0.0519], ["Ga", 0.1659, 0.1648, 0.052], ["Ga", 0.3333, 0.4969, 0.0519], ["Ga", 0.5004, 0.8352, 0.053], ["Ga", 0.5003, 0.3343, 0.0503], ["Ga", 0.6671, 0.6658, 0.0515], ["Ga", 0.8351, 0.0024, 0.0523], ["Ga", 0.6664, 0.1657, 0.0508], ["Ga", 0.8319, 0.4994, 0.0521], ["Ga", 0.9988, 0.8332, 0.0527], ["Ga", 0.0, 0.3316, 0.0518], ["N", 0.0, 0.5, 0.0648], ["N", 0.1667, 0.8333, 0.0648], ["N", 0.0, 0.0, 0.0648], ["N", 0.1667, 0.3333, 0.0648], ["N", 0.3333, 0.6667, 0.0648], ["N", 0.3333, 0.1667, 0.0648], ["N", 0.5, 0.5, 0.0648], ["N", 0.6667, 0.8333, 0.0648], ["N", 0.5, 0.0, 0.0648], ["N", 0.6667, 0.3333, 0.0648], ["N", 0.8333, 0.6667, 0.0648], ["N", 0.8333, 0.1667, 0.0648], ["Ga", 0.0, 0.5, 0.1039], ["Ga", 0.1667, 0.8333, 0.1039], ["Ga", 0.0, 0.0, 0.1039], ["Ga", 0.1667, 0.3333, 0.1039], ["Ga", 0.3333, 0.6667, 0.1039], ["Ga", 0.3333, 0.1667, 0.1039], ["Ga", 0.5, 0.5, 0.1039], ["Ga", 0.6667, 0.8333, 0.1039], ["Ga", 0.5, 0.0, 0.1039], ["Ga", 0.6667, 0.3333, 0.1039], ["Ga", 0.8333, 0.6667, 0.1039], ["Ga", 0.8333, 0.1667, 0.1039], ["N", 0.1667, 0.6667, 0.1167], ["N", 0.3333, 1.0, 0.1167], ["N", 0.1667, 0.1667, 0.1167], ["N", 0.3333, 0.5, 0.1167], ["N", 0.5, 0.8333, 0.1167], ["N", 0.5, 0.3333, 0.1167], ["N", 0.6667, 0.6667, 0.1167], ["N", 0.8333, 1.0, 0.1167], ["N", 0.6667, 0.1667, 0.1167], ["N", 0.8333, 0.5, 0.1167], ["N", 0.0, 0.8333, 0.1167], ["N", 1.0, 0.3333, 0.1167], ["Ga", 0.1667, 0.6667, 0.1559], ["Ga", 0.3333, 1.0, 0.1559], ["Ga", 0.1667, 0.1667, 0.1559], ["Ga", 0.3333, 0.5, 0.1559], ["Ga", 0.5, 0.8333, 0.1559], ["Ga", 0.5, 0.3333, 0.1559], ["Ga", 0.6667, 0.6667, 0.1559], ["Ga", 0.8333, 1.0, 0.1559], ["Ga", 0.6667, 0.1667, 0.1559], ["Ga", 0.8333, 0.5, 0.1559], ["Ga", 0.0, 0.8333, 0.1559], ["Ga", 1.0, 0.3333, 0.1559], ["N", 0.0, 0.5, 0.1687], ["N", 0.1667, 0.8333, 0.1687], ["N", 0.0, 0.0, 0.1687], ["N", 0.1667, 0.3333, 0.1687], ["N", 0.3333, 0.6667, 0.1687], ["N", 0.3333, 0.1667, 0.1687], ["N", 0.5, 0.5, 0.1687], ["N", 0.6667, 0.8333, 0.1687], ["N", 0.5, 0.0, 0.1687], ["N", 0.6667, 0.3333, 0.1687], ["N", 0.8333, 0.6667, 0.1687], ["N", 0.8333, 0.1667, 0.1687], ["Ga", 0.0, 0.5, 0.2078], ["Ga", 0.1667, 0.8333, 0.2078], ["Ga", 0.0, 0.0, 0.2078], ["Ga", 0.1667, 0.3333, 0.2078], ["Ga", 0.3333, 0.6667, 0.2078], ["Ga", 0.3333, 0.1667, 0.2078], ["Ga", 0.5, 0.5, 0.2078], ["Ga", 0.6667, 0.8333, 0.2078], ["Ga", 0.5, 0.0, 0.2078], ["Ga", 0.6667, 0.3333, 0.2078], ["Ga", 0.8333, 0.6667, 0.2078], ["Ga", 0.8333, 0.1667, 0.2078], ["N", 0.1667, 0.6667, 0.2206], ["N", 0.3333, 1.0, 0.2206], ["N", 0.1667, 0.1667, 0.2206], ["N", 0.3333, 0.5, 0.2206], ["N", 0.5, 0.8333, 0.2206], ["N", 0.5, 0.3333, 0.2206], ["N", 0.6667, 0.6667, 0.2206], ["N", 0.8333, 1.0, 0.2206], ["N", 0.6667, 0.1667, 0.2206], ["N", 0.8333, 0.5, 0.2206], ["N", 0.0, 0.8333, 0.2206], ["N", 1.0, 0.3333, 0.2206], ["H", 0.3333, 1.0, 0.2411], ["H", 0.1667, 0.1667, 0.2411], ["H", 0.3333, 0.5, 0.2411], ["H", 0.5, 0.8333, 0.2411], ["H", 0.6667, 0.6667, 0.2411], ["H", 0.6667, 0.1667, 0.2411], ["H", 0.8333, 0.5, 0.2411], ["H", 0.0, 0.8333, 0.2411], ["H", 1.0, 0.3333, 0.2411], ["O", 0.9485, 0.9491, 0.9648], ["N", 0.9826, 0.4977, 0.9656], ["O", 0.045, 0.2438, 0.7741], ["Si", 0.019, 0.6517, 0.9526], ["O", 0.7509, 0.1505, 0.601], ["N", 0.9484, 0.9333, 0.5961], ["O", 0.0957, 0.241, 0.8704], ["Si", 0.9974, 0.8227, 0.6086], ["O", 0.0306, 0.6401, 0.7318], ["Si", 0.6208, 0.5891, 0.7331], ["O", 0.1759, 0.1703, 0.9177], ["Si", 0.7997, 0.834, 0.8484], ["Ba", 0.543, 0.2493, 0.9105], ["O", 0.9206, 0.4905, 0.8715], ["O", 0.6362, 0.7283, 0.7218], ["N", 0.0199, 0.2136, 0.5927], ["Ba", 0.7955, 0.117, 0.886], ["O", 0.484, 0.781, 0.9298], ["O", 0.8573, 0.3599, 0.9194], ["Si", 0.0042, 0.4805, 0.7397], ["N", 0.3815, 0.2423, 0.6045], ["Si", 0.8229, 0.2051, 0.709], ["Si", 0.2343, 0.6328, 0.6194], ["O", 0.5531, 0.5806, 0.7636], ["O", 0.5199, 0.5116, 0.8151], ["O", 0.8616, 0.0973, 0.6954], ["Si", 0.5082, 0.2857, 0.716], ["N", 0.6729, 0.725, 0.63], ["Si", 0.6868, 0.5637, 0.819], ["Si", 0.4517, 0.4675, 0.7858], ["O", 0.7714, 0.5979, 0.7373], ["O", 0.527, 0.4389, 0.7177], ["O", 0.9543, 0.7505, 0.7741], ["N", 0.4431, 0.9764, 0.9612], ["O", 0.0555, 0.2687, 0.6589], ["O", 0.1382, 0.8129, 0.8749], ["Si", 0.3153, 0.5544, 0.6666], ["Si", 0.0649, 0.1194, 0.7884], ["Ba", 0.5598, 0.5732, 0.8924], ["Si", 0.952, 0.1064, 0.6686], ["Si", 0.2797, 0.9474, 0.9534], ["O", 0.7463, 0.512, 0.9055], ["O", 0.3012, 0.4627, 0.7863], ["N", 0.0325, 0.642, 0.9187], ["O", 0.4962, 0.2236, 0.6867], ["Ba", 0.6787, 0.8794, 0.7601], ["O", 0.2649, 0.0904, 0.9622], ["Si", 0.1239, 0.8109, 0.907], ["Si", 0.3025, 0.2251, 0.7542], ["O", 0.0186, 0.8668, 0.9205], ["Si", 0.7879, 0.4016, 0.8512], ["N", 0.5284, 0.5147, 0.5961], ["N", 0.7807, 0.7421, 0.8172], ["O", 0.7088, 0.4954, 0.8459], ["N", 0.1489, 0.0566, 0.8651], ["O", 0.7539, 0.1376, 0.7383], ["Si", 0.0602, 0.1191, 0.8474], ["Si", 0.1931, 0.2733, 0.673], ["Ba", 0.288, 0.8934, 0.7209], ["O", 0.6831, 0.2239, 0.7825], ["O", 0.4233, 0.3426, 0.943], ["O", 0.7153, 0.2109, 0.6886], ["O", 0.8544, 0.2104, 0.9626], ["Si", 0.3124, 0.9342, 0.6176], ["N", 0.1638, 0.8666, 0.5991], ["Si", 0.9921, 0.0831, 0.6131], ["N", 0.6494, 0.3217, 0.5957], ["Si", 0.6277, 0.155, 0.753], ["O", 0.9301, 0.7566, 0.639], ["O", 0.1245, 0.0985, 0.6303], ["O", 0.7372, 0.7804, 0.9325], ["Si", 0.5029, 0.613, 0.6182], ["O", 0.1776, 0.2835, 0.9646], ["Si", 0.5712, 0.1467, 0.6722], ["O", 0.1187, 0.1819, 0.8177], ["O", 0.3227, 0.2759, 0.6572], ["Si", 0.2136, 0.203, 0.8857], ["Si", 0.7881, 0.3866, 0.7916], ["Si", 0.2627, 0.2355, 0.9455], ["O", 0.0922, 0.1128, 0.6851], ["O", 0.657, 0.8886, 0.5972], ["O", 0.3561, 0.1687, 0.7297], ["O", 0.5787, 0.0341, 0.9112], ["O", 0.1507, 0.4983, 0.75], ["O", 0.3161, 0.0396, 0.6411], ["Si", 0.9453, 0.8295, 0.8017], ["Si", 0.7088, 0.8936, 0.6276], ["O", 0.9454, 0.3642, 0.7162], ["Si", 0.0739, 0.8843, 0.8552], ["O", 0.8578, 0.6647, 0.5968], ["O", 0.6588, 0.7927, 0.863], ["O", 0.8786, 0.682, 0.9603], ["O", 0.6898, 0.2538, 0.8642], ["Si", 0.7694, 0.646, 0.6272], ["N", 0.899, 0.4706, 0.7656], ["N", 0.2908, 0.9085, 0.9205], ["O", 0.517, 0.6183, 0.9645], ["O", 0.6606, 0.8967, 0.9694], ["O", 0.464, 0.9777, 0.6786], ["O", 0.2507, 0.3269, 0.7416], ["O", 0.1934, 0.5364, 0.6461], ["O", 0.2645, 0.4277, 0.6879], ["O", 0.4303, 0.5518, 0.6473], ["O", 0.4252, 0.3152, 0.7757], ["Si", 0.5983, 0.7673, 0.9492], ["O", 0.1769, 0.0988, 0.7701], ["O", 0.62, 0.2744, 0.7351], ["O", 0.4958, 0.0012, 0.7528], ["N", 0.8673, 0.0217, 0.6401], ["O", 0.3783, 0.6433, 0.6038], ["O", 0.3724, 0.3179, 0.8826], ["O", 0.9075, 0.8067, 0.866], ["O", 0.6636, 0.4813, 0.6345], ["Si", 0.8477, 0.3451, 0.9524], ["O", 0.7169, 0.4862, 0.7938], ["Si", 0.8979, 0.8272, 0.9432], ["Si", 0.6274, 0.1738, 0.6093], ["Si", 0.4384, 0.8446, 0.659], ["Si", 0.1832, 0.3855, 0.7632], ["O", 0.8902, 0.0107, 0.844], ["N", 0.1496, 0.799, 0.9668], ["Si", 0.8876, 0.5074, 0.9029], ["Si", 0.5519, 0.3853, 0.6086], ["O", 0.8487, 0.3908, 0.8212], ["O", 0.6987, 0.3315, 0.9618], ["Si", 0.2898, 0.1683, 0.632], ["O", 0.5918, 0.8966, 0.6478], ["O", 0.9283, 0.9647, 0.7875], ["N", 0.3146, 0.8008, 0.6344], ["O", 0.605, 0.1774, 0.6416], ["Si", 0.4591, 0.9197, 0.9293], ["N", 0.0759, 0.8795, 0.8221], ["Si", 0.9043, 0.6217, 0.754], ["O", 0.4676, 0.0247, 0.6002], ["O", 0.1121, 0.5742, 0.5979], ["O", 0.3775, 0.7114, 0.6801]]}, "structure_after_r2scan": {"lattice_angstrom": [[9.567, 5.524, 0.0], [-9.567, 5.524, 0.0], [0.0, 0.0, 49.984]], "sites_fractional": [["Ga", 0.0179, 0.5136, 0.5625], ["Ga", 0.1707, 0.843, 0.5604], ["Ga", 0.9974, 0.9968, 0.5605], ["Ga", 0.1461, 0.3139, 0.5644], ["Ga", 0.3356, 0.6635, 0.5597], ["Ga", 0.3438, 0.1816, 0.5646], ["Ga", 0.5004, 0.5037, 0.5596], ["Ga", 0.6744, 0.8458, 0.5623], ["Ga", 0.5024, 0.0041, 0.5595], ["Ga", 0.6735, 0.3333, 0.5587], ["Ga", 0.8316, 0.6661, 0.5587], ["Ga", 0.8523, 0.1734, 0.5685], ["N", 0.1776, 0.6794, 0.548], ["N", 0.338, 0.0108, 0.5492], ["N", 0.1723, 0.1641, 0.5493], ["N", 0.3242, 0.4914, 0.55], ["N", 0.4997, 0.8337, 0.5493], ["N", 0.5051, 0.3394, 0.5475], ["N", 0.6685, 0.675, 0.5483], ["N", 0.8359, 0.0071, 0.5483], ["N", 0.6716, 0.165, 0.5482], ["N", 0.8435, 0.5044, 0.5489], ["N", 0.0007, 0.8305, 0.5471], ["N", 0.0004, 0.3438, 0.5488], ["Ga", 0.1671, 0.6679, 0.5091], ["Ga", 0.334, 0.0027, 0.5098], ["Ga", 0.1683, 0.1668, 0.5102], ["Ga", 0.3303, 0.497, 0.5099], ["Ga", 0.5005, 0.8337, 0.5094], ["Ga", 0.4996, 0.3327, 0.5092], ["Ga", 0.6672, 0.6687, 0.5092], ["Ga", 0.8335, 0.0024, 0.51], ["Ga", 0.6689, 0.1662, 0.5098], ["Ga", 0.8356, 0.5003, 0.5095], ["Ga", 0.0003, 0.8336, 0.5088], ["Ga", 0.9986, 0.3336, 0.5104], ["N", 0.0, 0.5, 0.4966], ["N", 0.1667, 0.8333, 0.4966], ["N", 0.0, 0.0, 0.4966], ["N", 0.1667, 0.3333, 0.4966], ["N", 0.3333, 0.6667, 0.4966], ["N", 0.3333, 0.1667, 0.4966], ["N", 0.5, 0.5, 0.4966], ["N", 0.6667, 0.8333, 0.4966], ["N", 0.5, 0.0, 0.4966], ["N", 0.6667, 0.3333, 0.4966], ["N", 0.8333, 0.6667, 0.4966], ["N", 0.8333, 0.1667, 0.4966], ["Ga", 0.0, 0.5, 0.4574], ["Ga", 0.1667, 0.8333, 0.4574], ["Ga", 0.0, 0.0, 0.4574], ["Ga", 0.1667, 0.3333, 0.4574], ["Ga", 0.3333, 0.6667, 0.4574], ["Ga", 0.3333, 0.1667, 0.4574], ["Ga", 0.5, 0.5, 0.4574], ["Ga", 0.6667, 0.8333, 0.4574], ["Ga", 0.5, 0.0, 0.4574], ["Ga", 0.6667, 0.3333, 0.4574], ["Ga", 0.8333, 0.6667, 0.4574], ["Ga", 0.8333, 0.1667, 0.4574], ["N", 0.1667, 0.6667, 0.4446], ["N", 0.3333, 1.0, 0.4446], ["N", 0.1667, 0.1667, 0.4446], ["N", 0.3333, 0.5, 0.4446], ["N", 0.5, 0.8333, 0.4446], ["N", 0.5, 0.3333, 0.4446], ["N", 0.6667, 0.6667, 0.4446], ["N", 0.8333, 1.0, 0.4446], ["N", 0.6667, 0.1667, 0.4446], ["N", 0.8333, 0.5, 0.4446], ["N", 0.0, 0.8333, 0.4446], ["N", 1.0, 0.3333, 0.4446], ["Ga", 0.1667, 0.6667, 0.4054], ["Ga", 0.3333, 1.0, 0.4054], ["Ga", 0.1667, 0.1667, 0.4054], ["Ga", 0.3333, 0.5, 0.4054], ["Ga", 0.5, 0.8333, 0.4054], ["Ga", 0.5, 0.3333, 0.4054], ["Ga", 0.6667, 0.6667, 0.4054], ["Ga", 0.8333, 1.0, 0.4054], ["Ga", 0.6667, 0.1667, 0.4054], ["Ga", 0.8333, 0.5, 0.4054], ["Ga", 0.0, 0.8333, 0.4054], ["Ga", 1.0, 0.3333, 0.4054], ["N", 0.0, 0.5, 0.3926], ["N", 0.1667, 0.8333, 0.3926], ["N", 0.0, 0.0, 0.3926], ["N", 0.1667, 0.3333, 0.3926], ["N", 0.3333, 0.6667, 0.3926], ["N", 0.3333, 0.1667, 0.3926], ["N", 0.5, 0.5, 0.3926], ["N", 0.6667, 0.8333, 0.3926], ["N", 0.5, 0.0, 0.3926], ["N", 0.6667, 0.3333, 0.3926], ["N", 0.8333, 0.6667, 0.3926], ["N", 0.8333, 0.1667, 0.3926], ["Ga", 0.0, 0.5, 0.3535], ["Ga", 0.1667, 0.8333, 0.3535], ["Ga", 0.0, 0.0, 0.3535], ["Ga", 0.1667, 0.3333, 0.3535], ["Ga", 0.3333, 0.6667, 0.3535], ["Ga", 0.3333, 0.1667, 0.3535], ["Ga", 0.5, 0.5, 0.3535], ["Ga", 0.6667, 0.8333, 0.3535], ["Ga", 0.5, 0.0, 0.3535], ["Ga", 0.6667, 0.3333, 0.3535], ["Ga", 0.8333, 0.6667, 0.3535], ["Ga", 0.8333, 0.1667, 0.3535], ["N", 0.1667, 0.6667, 0.3407], ["N", 0.3333, 1.0, 0.3407], ["N", 0.1667, 0.1667, 0.3407], ["N", 0.3333, 0.5, 0.3407], ["N", 0.5, 0.8333, 0.3407], ["N", 0.5, 0.3333, 0.3407], ["N", 0.6667, 0.6667, 0.3407], ["N", 0.8333, 1.0, 0.3407], ["N", 0.6667, 0.1667, 0.3407], ["N", 0.8333, 0.5, 0.3407], ["N", 0.0, 0.8333, 0.3407], ["N", 1.0, 0.3333, 0.3407], ["H", 0.3333, 1.0, 0.3203], ["H", 0.1667, 0.1667, 0.3203], ["H", 0.3333, 0.5, 0.3203], ["H", 0.5, 0.8333, 0.3203], ["H", 0.6667, 0.6667, 0.3203], ["H", 0.6667, 0.1667, 0.3203], ["H", 0.8333, 0.5, 0.3203], ["H", 0.0, 0.8333, 0.3203], ["H", 1.0, 0.3333, 0.3203], ["Ga", 0.998, 0.4934, 0.0019], ["Ga", 0.1616, 0.8261, 0.0032], ["Ga", 0.9942, 0.9925, 0.9996], ["Ga", 0.164, 0.323, 0.9987], ["Ga", 0.3319, 0.6636, 0.0064], ["Ga", 0.3266, 0.1587, 0.9996], ["Ga", 0.5024, 0.5127, 0.9951], ["Ga", 0.6697, 0.8403, 0.0029], ["Ga", 0.4977, 0.9947, 0.9969], ["Ga", 0.6652, 0.3295, 0.9976], ["Ga", 0.8362, 0.665, 0.0003], ["Ga", 0.8327, 0.165, 0.9981], ["N", 0.1643, 0.66, 0.0148], ["N", 0.3325, 0.9975, 0.0129], ["N", 0.1625, 0.1575, 0.0129], ["N", 0.3319, 0.4947, 0.0116], ["N", 0.4962, 0.8317, 0.014], ["N", 0.4966, 0.3359, 0.0084], ["N", 0.6704, 0.6686, 0.0119], ["N", 0.8372, 0.0056, 0.0137], ["N", 0.6626, 0.1614, 0.0116], ["N", 0.8283, 0.4966, 0.0132], ["N", 0.9964, 0.8295, 0.0142], ["N", 0.0024, 0.3287, 0.0129], ["Ga", 0.1653, 0.6656, 0.0535], ["Ga", 0.3345, 0.0006, 0.0517], ["Ga", 0.1657, 0.1648, 0.0517], ["Ga", 0.3331, 0.497, 0.0518], ["Ga", 0.5003, 0.8354, 0.0528], ["Ga", 0.5002, 0.3342, 0.0502], ["Ga", 0.6674, 0.6662, 0.0515], ["Ga", 0.8353, 0.0026, 0.0521], ["Ga", 0.6663, 0.1657, 0.0508], ["Ga", 0.8318, 0.4995, 0.0519], ["Ga", 0.9986, 0.8332, 0.0525], ["Ga", 0.0002, 0.3317, 0.0516], ["N", 0.0, 0.5, 0.0648], ["N", 0.1667, 0.8333, 0.0648], ["N", 0.0, 0.0, 0.0648], ["N", 0.1667, 0.3333, 0.0648], ["N", 0.3333, 0.6667, 0.0648], ["N", 0.3333, 0.1667, 0.0648], ["N", 0.5, 0.5, 0.0648], ["N", 0.6667, 0.8333, 0.0648], ["N", 0.5, 0.0, 0.0648], ["N", 0.6667, 0.3333, 0.0648], ["N", 0.8333, 0.6667, 0.0648], ["N", 0.8333, 0.1667, 0.0648], ["Ga", 0.0, 0.5, 0.1039], ["Ga", 0.1667, 0.8333, 0.1039], ["Ga", 0.0, 0.0, 0.1039], ["Ga", 0.1667, 0.3333, 0.1039], ["Ga", 0.3333, 0.6667, 0.1039], ["Ga", 0.3333, 0.1667, 0.1039], ["Ga", 0.5, 0.5, 0.1039], ["Ga", 0.6667, 0.8333, 0.1039], ["Ga", 0.5, 0.0, 0.1039], ["Ga", 0.6667, 0.3333, 0.1039], ["Ga", 0.8333, 0.6667, 0.1039], ["Ga", 0.8333, 0.1667, 0.1039], ["N", 0.1667, 0.6667, 0.1167], ["N", 0.3333, 1.0, 0.1167], ["N", 0.1667, 0.1667, 0.1167], ["N", 0.3333, 0.5, 0.1167], ["N", 0.5, 0.8333, 0.1167], ["N", 0.5, 0.3333, 0.1167], ["N", 0.6667, 0.6667, 0.1167], ["N", 0.8333, 1.0, 0.1167], ["N", 0.6667, 0.1667, 0.1167], ["N", 0.8333, 0.5, 0.1167], ["N", 0.0, 0.8333, 0.1167], ["N", 1.0, 0.3333, 0.1167], ["Ga", 0.1667, 0.6667, 0.1559], ["Ga", 0.3333, 1.0, 0.1559], ["Ga", 0.1667, 0.1667, 0.1559], ["Ga", 0.3333, 0.5, 0.1559], ["Ga", 0.5, 0.8333, 0.1559], ["Ga", 0.5, 0.3333, 0.1559], ["Ga", 0.6667, 0.6667, 0.1559], ["Ga", 0.8333, 1.0, 0.1559], ["Ga", 0.6667, 0.1667, 0.1559], ["Ga", 0.8333, 0.5, 0.1559], ["Ga", 0.0, 0.8333, 0.1559], ["Ga", 1.0, 0.3333, 0.1559], ["N", 0.0, 0.5, 0.1687], ["N", 0.1667, 0.8333, 0.1687], ["N", 0.0, 0.0, 0.1687], ["N", 0.1667, 0.3333, 0.1687], ["N", 0.3333, 0.6667, 0.1687], ["N", 0.3333, 0.1667, 0.1687], ["N", 0.5, 0.5, 0.1687], ["N", 0.6667, 0.8333, 0.1687], ["N", 0.5, 0.0, 0.1687], ["N", 0.6667, 0.3333, 0.1687], ["N", 0.8333, 0.6667, 0.1687], ["N", 0.8333, 0.1667, 0.1687], ["Ga", 0.0, 0.5, 0.2078], ["Ga", 0.1667, 0.8333, 0.2078], ["Ga", 0.0, 0.0, 0.2078], ["Ga", 0.1667, 0.3333, 0.2078], ["Ga", 0.3333, 0.6667, 0.2078], ["Ga", 0.3333, 0.1667, 0.2078], ["Ga", 0.5, 0.5, 0.2078], ["Ga", 0.6667, 0.8333, 0.2078], ["Ga", 0.5, 0.0, 0.2078], ["Ga", 0.6667, 0.3333, 0.2078], ["Ga", 0.8333, 0.6667, 0.2078], ["Ga", 0.8333, 0.1667, 0.2078], ["N", 0.1667, 0.6667, 0.2206], ["N", 0.3333, 1.0, 0.2206], ["N", 0.1667, 0.1667, 0.2206], ["N", 0.3333, 0.5, 0.2206], ["N", 0.5, 0.8333, 0.2206], ["N", 0.5, 0.3333, 0.2206], ["N", 0.6667, 0.6667, 0.2206], ["N", 0.8333, 1.0, 0.2206], ["N", 0.6667, 0.1667, 0.2206], ["N", 0.8333, 0.5, 0.2206], ["N", 0.0, 0.8333, 0.2206], ["N", 1.0, 0.3333, 0.2206], ["H", 0.3333, 1.0, 0.2411], ["H", 0.1667, 0.1667, 0.2411], ["H", 0.3333, 0.5, 0.2411], ["H", 0.5, 0.8333, 0.2411], ["H", 0.6667, 0.6667, 0.2411], ["H", 0.6667, 0.1667, 0.2411], ["H", 0.8333, 0.5, 0.2411], ["H", 0.0, 0.8333, 0.2411], ["H", 1.0, 0.3333, 0.2411], ["O", 0.951, 0.9498, 0.9642], ["N", 0.9823, 0.4975, 0.9649], ["O", 0.0336, 0.2354, 0.7734], ["Si", 0.0173, 0.6514, 0.9521], ["O", 0.7452, 0.1413, 0.6003], ["N", 0.9472, 0.9308, 0.5961], ["O", 0.0869, 0.2344, 0.8693], ["Si", 0.9965, 0.8204, 0.6088], ["O", 0.0197, 0.6312, 0.7317], ["Si", 0.6117, 0.5845, 0.7332], ["O", 0.1693, 0.1672, 0.9166], ["Si", 0.7916, 0.8219, 0.8485], ["Ba", 0.5387, 0.2406, 0.9084], ["O", 0.9171, 0.4879, 0.8709], ["O", 0.626, 0.7241, 0.7224], ["N", 0.0176, 0.21, 0.5922], ["Ba", 0.7997, 0.1164, 0.8873], ["O", 0.4829, 0.7769, 0.9298], ["O", 0.8565, 0.358, 0.919], ["Si", 0.9945, 0.4728, 0.74], ["N", 0.3819, 0.2418, 0.6046], ["Si", 0.8155, 0.1976, 0.7093], ["Si", 0.2369, 0.6307, 0.6194], ["O", 0.5435, 0.5734, 0.7637], ["O", 0.5108, 0.5021, 0.815], ["O", 0.857, 0.0927, 0.6954], ["Si", 0.5005, 0.2819, 0.7155], ["N", 0.6745, 0.7213, 0.6314], ["Si", 0.6774, 0.554, 0.819], ["Si", 0.4421, 0.4589, 0.7858], ["O", 0.7627, 0.5934, 0.7371], ["O", 0.5192, 0.4351, 0.7174], ["O", 0.9472, 0.7433, 0.7738], ["N", 0.4418, 0.9735, 0.9609], ["O", 0.052, 0.2659, 0.6586], ["O", 0.1376, 0.8112, 0.8743], ["Si", 0.315, 0.5524, 0.6668], ["Si", 0.0527, 0.11, 0.7874], ["Ba", 0.5459, 0.5623, 0.8945], ["Si", 0.9484, 0.1042, 0.6687], ["Si", 0.2797, 0.9469, 0.9527], ["O", 0.7411, 0.5055, 0.9049], ["O", 0.2915, 0.4535, 0.7863], ["N", 0.029, 0.6399, 0.918], ["O", 0.4944, 0.2243, 0.6859], ["Ba", 0.6588, 0.8684, 0.7616], ["O", 0.2688, 0.0932, 0.961], ["Si", 0.1228, 0.8088, 0.9064], ["Si", 0.2928, 0.2188, 0.7535], ["O", 0.0177, 0.8655, 0.9196], ["Si", 0.783, 0.3948, 0.8511], ["N", 0.5317, 0.5143, 0.5965], ["N", 0.7731, 0.7327, 0.8171], ["O", 0.6996, 0.4838, 0.8456], ["N", 0.1409, 0.0503, 0.8641], ["O", 0.7427, 0.1291, 0.7382], ["Si", 0.0494, 0.1103, 0.8466], ["Si", 0.1895, 0.2713, 0.6729], ["Ba", 0.2737, 0.8827, 0.7214], ["O", 0.6714, 0.2158, 0.7822], ["O", 0.4206, 0.3431, 0.9392], ["O", 0.7107, 0.2056, 0.6885], ["O", 0.854, 0.2102, 0.9623], ["Si", 0.3109, 0.9321, 0.6175], ["N", 0.1624, 0.8639, 0.599], ["Si", 0.9901, 0.0814, 0.6131], ["N", 0.6491, 0.3183, 0.5957], ["Si", 0.6167, 0.148, 0.7526], ["O", 0.9316, 0.7526, 0.6391], ["O", 0.1235, 0.0967, 0.6297], ["O", 0.7388, 0.7819, 0.9317], ["Si", 0.505, 0.6112, 0.6189], ["O", 0.181, 0.2849, 0.9639], ["Si", 0.567, 0.1434, 0.6722], ["O", 0.1046, 0.1714, 0.8169], ["O", 0.3188, 0.2737, 0.6571], ["Si", 0.2062, 0.1971, 0.8845], ["Si", 0.7772, 0.3776, 0.7915], ["Si", 0.2618, 0.2351, 0.944], ["O", 0.0889, 0.1116, 0.6852], ["O", 0.6532, 0.8777, 0.5977], ["O", 0.3469, 0.1643, 0.7286], ["O", 0.5783, 0.0286, 0.9109], ["O", 0.1418, 0.4922, 0.7503], ["O", 0.3134, 0.0372, 0.6409], ["Si", 0.9363, 0.821, 0.8013], ["Si", 0.7073, 0.8882, 0.6282], ["O", 0.9382, 0.3565, 0.7165], ["Si", 0.0691, 0.8782, 0.8544], ["O", 0.8567, 0.6626, 0.5969], ["O", 0.6495, 0.7743, 0.863], ["O", 0.8778, 0.6821, 0.9598], ["O", 0.6897, 0.2472, 0.8646], ["Si", 0.7704, 0.6427, 0.6276], ["N", 0.8875, 0.4617, 0.7654], ["N", 0.2903, 0.9055, 0.9199], ["O", 0.5208, 0.6149, 0.9637], ["O", 0.6617, 0.8948, 0.9689], ["O", 0.4592, 0.9746, 0.6787], ["O", 0.2408, 0.3211, 0.7412], ["O", 0.194, 0.5342, 0.6461], ["O", 0.2611, 0.4248, 0.688], ["O", 0.4312, 0.5502, 0.6479], ["O", 0.4154, 0.3076, 0.775], ["Si", 0.5994, 0.7653, 0.9489], ["O", 0.1655, 0.0916, 0.769], ["O", 0.6105, 0.2678, 0.7346], ["O", 0.4844, 0.9945, 0.7521], ["N", 0.8658, 0.0195, 0.6401], ["O", 0.3804, 0.6397, 0.6044], ["O", 0.365, 0.3101, 0.8807], ["O", 0.9037, 0.7978, 0.8653], ["O", 0.6653, 0.4779, 0.6348], ["Si", 0.8465, 0.3446, 0.952], ["O", 0.7079, 0.4787, 0.7935], ["Si", 0.8985, 0.8273, 0.9428], ["Si", 0.6254, 0.1693, 0.6093], ["Si", 0.4368, 0.8421, 0.6593], ["Si", 0.1733, 0.3781, 0.7632], ["O", 0.8794, 0.9994, 0.8442], ["N", 0.148, 0.7996, 0.9662], ["Si", 0.8837, 0.5043, 0.9023], ["Si", 0.5532, 0.3832, 0.609], ["O", 0.8396, 0.3813, 0.8209], ["O", 0.6975, 0.3306, 0.9614], ["Si", 0.2883, 0.1669, 0.6319], ["O", 0.5897, 0.8921, 0.6482], ["O", 0.9172, 0.9547, 0.7868], ["N", 0.3151, 0.7991, 0.6341], ["O", 0.6017, 0.1718, 0.6414], ["Si", 0.4585, 0.9161, 0.9292], ["N", 0.0694, 0.8729, 0.8212], ["Si", 0.8933, 0.613, 0.754], ["O", 0.4648, 0.022, 0.5999], ["O", 0.1178, 0.5728, 0.5973], ["O", 0.3748, 0.7088, 0.6804]]}, "definitions": "The barrier for holes is the channel's valence edge less the insulator's, and that for electrons is the insulator's conduction edge less the channel's. By our own rule, the glass's valence edge passes over one filled level for every 20 anions, which in oxides usually puts it 0.2 to 0.7 eV under the highest, and with nitrogen can put it further. Its conduction edge passes over up to as many empty levels that are spread over fewer than ten atoms.", "run_times": ["r²SCAN and HSE06 on the channel's crystal (4 atoms): 11 s on 16 vCPUs (Intel Xeon).", "melt, quench and vibrations of the glass with PET-MAD, 6 runs (112 atoms): 2,120 to 2,787 s each on 4 vCPUs (AMD EPYC).", "r²SCAN relaxation of the glass in the DFT code, 6 runs (112 atoms): 194 to 450 s each on 16 vCPUs (Intel Xeon).", "levels of the glass in the DFT code, once with HSE06 and twice with dielectric-dependent PBE0, 6 runs (112 atoms): 291 to 710 s each on 16 vCPUs (Intel Xeon).", "melt and quench of the insulator on the channel with PET-MAD, 10 runs (304 atoms): 687 to 2,940 s each on 16 vCPUs (AMD EPYC, Intel Xeon).", "r²SCAN relaxation of the stack in the DFT code, 10 runs (394 atoms): 501 to 1,030 s each on 16 vCPUs (Intel Xeon)."]}